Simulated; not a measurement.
{"formula": "Li2GeO3", "space_group": "Cmc2_1", "property": "point defect", "of": {"defect": "Li on Ge's site"}, "method": {"name": "r²SCAN supercell at one k-point, searched from several starting structures in PBEsol, corrected for its size, and set against HSE06's band edges", "program": "VASP 6.6.1, with our DFT code for the band edges and the permittivity, our DFT code for the search for higher spins, and pydefect 0.10.1 for the correction"}, "notes": ["Charges from +3 to −3 were calculated, in a supercell of 72 atoms whose images lie 9.6 Å apart. There, at one mean-value k-point, away from Γ, VASP relaxed 29 defect structures with PBEsol, and then, with r²SCAN, the best at each charge that the defect held. A relaxation stops, often at its first step in the second functional, once it is predicted to gain under 4 meV more in the first or 8 meV in the second, and that gain is counted. One that runs out of steps may have up to 50 meV left. The size correction (after Kumagai and Oba) uses a static permittivity of 5.8 to 7.5 by axis.", "The remaining notes are on the crystal's structure and ground state.", "The gap in r²SCAN is typically 20 to 30% too narrow, by our tests."], "caution": "Some of these results are doubtful; see the notes after them.", "values": {"host_band_gap_eV": 5.67, "stable_charges": null, "transition_levels": [{"charges": "0/-1", "above_valence_band_eV": 2.99, "below_conduction_band_eV": 2.68}, {"charges": "-1/-2", "above_valence_band_eV": 4.09, "below_conduction_band_eV": 1.58}, {"charges": "-2/-3", "above_valence_band_eV": 4.97, "below_conduction_band_eV": 0.7}], "formation_energy_with_fermi_level_at_valence_band_top_eV": {"0": 3.09, "-1": 6.09, "-2": 10.17, "-3": 15.14}, "formation_energy_with_fermi_level_in_mid_gap_eV": 3.09, "growth_for_these_energies": {"favours_the_defect": "most", "chemical_potentials_from_elements_at_0_K_eV": {"Li": -2.73, "Ge": -4.0}, "in_equilibrium_with": ["O₂ gas at 1000 K and 1 bar", "solid Li₄GeO₄ from the Materials Project"]}, "opposite_growth": {"chemical_potentials_from_elements_at_0_K_eV": {"Li": -2.28, "Ge": 0.0}, "in_equilibrium_with": ["elemental Ge", "solid Li₄Ge₅O₁₂ from the Materials Project"], "adds_to_formation_energy_eV": 3.55}, "unpaired_electrons": {"0": 1, "-1": 0, "-2": 1, "-3": 0}, "capture_of_a_carrier": {"charge_before": -1, "captures": "hole", "zero_phonon_line_eV": 2.99, "relaxation_energy_eV": null, "mean_phonon_energy_meV": null, "huang_rhys_factor": null, "classical_barrier_to_nonradiative_capture_eV": null, "emission_peak_if_radiative_eV": null, "emission_width_at_300_K_eV": null}}, "structure": {"cell": {"a": 9.583, "b": 5.449, "c": 4.852}, "sites": [["Li", "8b", 0.1755, 0.158, 0], ["Ge", "4a", 0, 0.3209, 0.4912], ["O", "4a", 0, 0.3655, 0.8621], ["O", "8b", 0.1532, 0.1813, 0.3974]], "relaxed_in": "r²SCAN", "starting_structure": "a measured one from the Crystallography Open Database"}, "ground_state": {"method": "r²SCAN", "program": "our DFT code", "energy_above_hull_meV_per_atom": 5, "magnetic_order": "none"}, "notes_on_the_results": {"notes": ["Aligned by the mean electrostatic potential, HSE06's valence-band top lies 0.84 eV below r²SCAN's, and its conduction-band bottom 0.35 eV above r²SCAN's, whose gap is 4.48 eV with the supercell's settings. Unless it is said below, a deep level stays put while those edges move, so its depth changes by that edge's shift.", "At a charge of −3, it has 4 O at 1.83 to 2.06 Å, where Ge had 4 O at 1.72 to 1.82 Å. At a charge of −2, with one unpaired electron and 91% of the atoms' spin on two O, it has 4 O at 1.85 to 1.91 Å, where Ge had 4 O at 1.72 to 1.82 Å. At a charge of −1, it has 4 O at 1.81 to 1.86 Å, where Ge had 4 O at 1.72 to 1.82 Å, and lies 0.3 Å off the site, and one O atom has moved 1.0 Å off its site, and two O have formed a bond of 1.52 Å. At a charge of 0, with one unpaired electron and 93% of the atoms' spin on two O, it has 4 O at 1.78 to 1.89 Å, where Ge had 4 O at 1.72 to 1.82 Å, and lies 0.4 Å off the site, and 2 O atoms have moved 0.9 Å off their sites, and two O have formed a bond of 1.36 Å. At a charge of +1, with two unpaired electrons and 80% of the atoms' spin on two O, it has 4 O at 1.75 to 2.00 Å, where Ge had 4 O at 1.72 to 1.82 Å, and lies 0.6 Å off the site, and 2 O atoms have moved 0.9 to 1.0 Å off their sites, and two O have formed a bond of 1.27 Å.", "Where a closed shell's last filled and first empty orbitals lay close in energy and were at least partly localised, our DFT code relaxed it in r²SCAN both without spin and as a triplet. For the charge of +1, where they lay 0.05 eV apart, the triplet was then relaxed in VASP too, and there it lies 0.76 eV lower than the closed shell, and so takes its place. No state with opposed spins and no net moment was sought.", "At a charge of −1 the defect can capture a hole from the valence-band top, which frees 2.99 eV. The energy that the atoms then give to phonons is uncertain, since before they move the captured carrier may lie partly in a band, so it isn't given, and nor is what follows from it. Any error in HSE06's gap passes into these energies. The hole is taken from its band's edge, though by this method it first traps itself in this crystal, by 0.90 eV, which would lower the zero-phonon line by as much.", "This method gives each carrier all of its band edge's move from r²SCAN to HSE06, or none of it, though a carrier may really take a part. Carriers that several atoms near the defect share are given none, which may leave the calculated state too low at a charge of +1. So the energy at a charge of +1 turns on that, and isn't settled. That leaves the list of stable charges and the level (+1/0) unsettled.", "At a charge of +1, but for the move of the valence-band top to HSE06's, holes are bound hardly more deeply than in the perfect crystal, if at all, and may lie on the host. So that charge isn't counted. Whether a charge more positive than 0 is stable isn't known, since that turns on an energy that this method can't give.", "These numbers aren't settled, and are only for information. The charges that came out stable are +1, 0, −1, −2 and −3. With the Fermi level at the valence-band top, the formation energy came out at 1.83 eV at a charge of +1. Counted from the valence-band top, the runs put the level (+1/0) at 1.26 eV.", "O₂ is taken as no richer than at 1000 K and 1 bar, and all else is at 0 K. With the Fermi level less than 0.62 eV below the conduction-band bottom its energy is below zero, so it would form until it had pushed the Fermi level back.", "The size correction reaches 3.6 eV, so the energy at a charge of −2 and −3 is less sure. Each charge's spin was chosen at a k-point that splits degenerate levels, and in PBEsol unless another came close there or a triplet was run as above, so a higher one may be the true one. This Li has no valence electron left to give once the defect's charge is −3, so at −1 the further holes are on the host's atoms. Only the nearest neighbours are listed, so longer bonds may be left out. HSE06 often makes so wide a gap too narrow, by a few tenths of an eV or, in the widest, by over 2 eV, so levels may lie further from one edge or both than is given, and one just inside the true gap may be missed. The edges' error also passes into the formation energies of charged states, and of those with a shallow or localised carrier.", "The remaining notes are on the crystal's structure and ground state.", "The crystal lies 5 meV per atom above another structure of this formula, one built by analogy with a form of Li₂SnO₃, in space group C2/c."], "on_the_method": {"known_error": "This sort of defect wasn't checked systematically, but donors' levels deeper than 0.1 eV were 0.4 eV from measured ones on average, and anion vacancies' 0.6 eV; formation energies were 0.5 eV off for Schottky and Frenkel pairs, nearly all in halides, and a like calculation of neutral oxygen vacancies was 0.8 eV off."}}, "run_times": {"this_property": ["Our DFT code, r²SCAN single point (12 atoms, 96 k-points): 5 s on 4 vCPUs (Intel Xeon 6975P-C).", "Our DFT code, HSE06 single point with band energies (12 atoms, 48 k-points, bands at 3 k-points): 31 s on 16 vCPUs (AMD EPYC).", "Our DFT code, r²SCAN single point with band energies (12 atoms, 162 k-points, bands at 4 k-points): 13 s on 4 vCPUs (AMD EPYC).", "Our DFT code, r²SCAN DFPT Γ-point phonons, permittivity and Born charges with their ground state (12 atoms, 96 k-points, further k-points of its own for the field's response): 35 s on 4 vCPUs (AMD EPYC 9R45).", "pydefect, finite-size charge corrections, 34 runs: 2 to 6 s each on 4 vCPUs, summing to 92 s.", "Our DFT code, r²SCAN relaxation of a supercell's atoms, to compare its spins, 2 runs (72 atoms, 1 k-point): 81 s (4 steps) and 3.6 min (spin-polarised, 8 steps) on 4 vCPUs (Intel Xeon).", "Its runs, timed or not, include those on the perfect crystal, and any on an element, but not those behind its hull of competing phases."]}}